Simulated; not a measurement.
{"series": "insertion in a surface bond, as the face changes (reaction: SiCl₂(g) + Cl* → SiCl₃*; crystal: Si; cover of the other sites: Cl)", "what_changes": "the face", "about": "These values are gathered from the members' own records, and the series may have further members that aren't given here. A pair of members is compared in the methods that have both. The methods disagree on it if two put it in opposite orders, each by more than any stated margin, and it's otherwise too close to tell if one is within that margin. Signs are counted likewise. A percentage is null where the mean size is within the margin. Agreement between methods doesn't show that they're right.", "quantities": [{"quantity": "the barrier from the lowest earlier minimum on the surface to the saddle, in eV", "methods_and_checks": ["Plane-wave PAW DFT on slabs in the DFT code, with no zero-point terms. A learned potential proposed the structures, r²SCAN+rVV10 converged them, and any other method is a single point on those. This sort of step hasn't been checked against measurements. Where 17 of our saddles' energies from the gas were set against experiments, mostly for small molecules on silicon and metals, r²SCAN+rVV10 was off by 0.38 eV on average (70% of their mean size), and too low in 16. On the same structures the error was 0.30 eV (55%) in rev-vdW-DF2, 0.28 eV (51%) in RPBE. RPBE has no dispersion term, so can put a state that dispersion binds, as it does a large adsorbed molecule, far too high. The methods' agreement is therefore also counted without it. A value “on a cluster” is a hybrid's on the slab, corrected to the named method on a cluster that is cut from it, and so isn't independent of that hybrid's."], "members": [{"member": "(001)-2×1 with rebonded SB steps, at a surface Si atom that is rebonded to a step", "r²SCAN+rVV10": 0.66, "HSE06-D3(BJ)": 0.73, "rev-vdW-DF2": 0.59, "RPBE": 0.49, "ωB97M-V on a cluster": 0.67}, {"member": "(001)-2×1, at a surface Si atom", "r²SCAN+rVV10": 0.31, "CCSD(T) on a cluster": 0.54, "HSE06-D3(BJ)": 0.33, "rev-vdW-DF2": 0.37, "RPBE": 0.85, "ωB97M-V": 0.53}, {"member": "(110), at a surface Si atom", "r²SCAN+rVV10": 1.17, "CCSD(T) on a cluster": 1.41, "HSE06-D3(BJ)": 1.25, "rev-vdW-DF2": 1.19, "RPBE": 1.74, "ωB97M-V": 1.47}, {"member": "(111), at a surface Si atom", "r²SCAN+rVV10": 0.88, "CCSD(T) on a cluster": 1.12, "HSE06-D3(BJ)": 0.87, "rev-vdW-DF2": 0.94, "RPBE": 1.55, "ωB97M-V on a cluster": 1.11}], "agreement": {"margin": 0.03, "all methods but RPBE and ωB97M-V on a cluster and CCSD(T) on a cluster": {"on_each_member's_sign": {"agree": 4, "disagree": 0}, "on_each_pair's_order": {"agree": 6, "disagree": 0}}, "all methods": {"on_each_member's_sign": {"agree": 4, "disagree": 0}, "on_each_pair's_order": {"agree": 5, "disagree": 1}}, "HSE06-D3(BJ) against r²SCAN+rVV10": {"on_each_member's_sign": {"agree": 4, "disagree": 0}, "on_each_pair's_order": {"agree": 6, "disagree": 0}, "mean_difference": 0.04, "mean_absolute_difference_as_percent_of_the_mean_size": 6.0, "mean_absolute_difference_in_changes_between_members_as_percent_of_their_mean_size": 11.4}, "rev-vdW-DF2 against r²SCAN+rVV10": {"on_each_member's_sign": {"agree": 4, "disagree": 0}, "on_each_pair's_order": {"agree": 6, "disagree": 0}, "mean_difference": 0.0175, "mean_absolute_difference_as_percent_of_the_mean_size": 7.0, "mean_absolute_difference_in_changes_between_members_as_percent_of_their_mean_size": 15.4}, "ωB97M-V against r²SCAN+rVV10": {"on_each_member's_sign": {"agree": 2, "disagree": 0}, "on_each_pair's_order": {"agree": 1, "disagree": 0}, "mean_difference": 0.26, "mean_absolute_difference_as_percent_of_the_mean_size": 35.1, "mean_absolute_difference_in_changes_between_members_as_percent_of_their_mean_size": 9.3}, "RPBE against r²SCAN+rVV10": {"on_each_member's_sign": {"agree": 4, "disagree": 0}, "on_each_pair's_order": {"agree": 5, "disagree": 1}, "mean_difference": 0.403, "mean_absolute_difference_as_percent_of_the_mean_size": 64.6, "mean_absolute_difference_in_changes_between_members_as_percent_of_their_mean_size": 91.1}, "CCSD(T) on a cluster against r²SCAN+rVV10": {"on_each_member's_sign": {"agree": 3, "disagree": 0}, "on_each_pair's_order": {"agree": 3, "disagree": 0}, "mean_difference": 0.237, "mean_absolute_difference_as_percent_of_the_mean_size": 30.1, "mean_absolute_difference_in_changes_between_members_as_percent_of_their_mean_size": 1.2}, "ωB97M-V on a cluster against r²SCAN+rVV10": {"on_each_member's_sign": {"agree": 2, "disagree": 0}, "on_each_pair's_order": {"agree": 1, "disagree": 0}, "mean_difference": 0.12, "mean_absolute_difference_as_percent_of_the_mean_size": 15.6, "mean_absolute_difference_in_changes_between_members_as_percent_of_their_mean_size": 100.0}}}, {"quantity": "the largest rise on the whole way from the reactants to the products, any desorption included, in eV", "methods_and_checks": ["Plane-wave PAW DFT on slabs in the DFT code, with no zero-point terms. A learned potential proposed the structures, r²SCAN+rVV10 converged them, and any other method is a single point on those. This sort of step hasn't been checked against measurements. Where 17 of our saddles' energies from the gas were set against experiments, mostly for small molecules on silicon and metals, r²SCAN+rVV10 was off by 0.38 eV on average (70% of their mean size), and too low in 16. On the same structures the error was 0.30 eV (55%) in rev-vdW-DF2, 0.28 eV (51%) in RPBE. RPBE has no dispersion term, so can put a state that dispersion binds, as it does a large adsorbed molecule, far too high. The methods' agreement is therefore also counted without it. A value “on a cluster” is a hybrid's on the slab, corrected to the named method on a cluster that is cut from it, and so isn't independent of that hybrid's."], "members": [{"member": "(001)-2×1 with rebonded SB steps, at a surface Si atom that is rebonded to a step", "r²SCAN+rVV10": 0.66, "HSE06-D3(BJ)": 0.73, "rev-vdW-DF2": 0.59, "RPBE": 0.87, "ωB97M-V on a cluster": 0.67}, {"member": "(001)-2×1, at a surface Si atom", "r²SCAN+rVV10": 0.31, "CCSD(T) on a cluster": 0.54, "HSE06-D3(BJ)": 0.33, "rev-vdW-DF2": 0.37, "RPBE": 1.0, "ωB97M-V": 0.53}, {"member": "(110), at a surface Si atom", "r²SCAN+rVV10": 1.17, "CCSD(T) on a cluster": 1.41, "HSE06-D3(BJ)": 1.25, "rev-vdW-DF2": 1.19, "RPBE": 1.91, "ωB97M-V": 1.47}, {"member": "(111), at a surface Si atom", "r²SCAN+rVV10": 0.88, "CCSD(T) on a cluster": 1.12, "HSE06-D3(BJ)": 0.87, "rev-vdW-DF2": 0.94, "RPBE": 1.7, "ωB97M-V on a cluster": 1.11}], "agreement": {"margin": 0.03, "all methods but RPBE and ωB97M-V on a cluster and CCSD(T) on a cluster": {"on_each_member's_sign": {"agree": 4, "disagree": 0}, "on_each_pair's_order": {"agree": 6, "disagree": 0}}, "all methods": {"on_each_member's_sign": {"agree": 4, "disagree": 0}, "on_each_pair's_order": {"agree": 5, "disagree": 1}}, "HSE06-D3(BJ) against r²SCAN+rVV10": {"on_each_member's_sign": {"agree": 4, "disagree": 0}, "on_each_pair's_order": {"agree": 6, "disagree": 0}, "mean_difference": 0.04, "mean_absolute_difference_as_percent_of_the_mean_size": 6.0, "mean_absolute_difference_in_changes_between_members_as_percent_of_their_mean_size": 11.4}, "rev-vdW-DF2 against r²SCAN+rVV10": {"on_each_member's_sign": {"agree": 4, "disagree": 0}, "on_each_pair's_order": {"agree": 6, "disagree": 0}, "mean_difference": 0.0175, "mean_absolute_difference_as_percent_of_the_mean_size": 7.0, "mean_absolute_difference_in_changes_between_members_as_percent_of_their_mean_size": 15.4}, "ωB97M-V against r²SCAN+rVV10": {"on_each_member's_sign": {"agree": 2, "disagree": 0}, "on_each_pair's_order": {"agree": 1, "disagree": 0}, "mean_difference": 0.26, "mean_absolute_difference_as_percent_of_the_mean_size": 35.1, "mean_absolute_difference_in_changes_between_members_as_percent_of_their_mean_size": 9.3}, "RPBE against r²SCAN+rVV10": {"on_each_member's_sign": {"agree": 4, "disagree": 0}, "on_each_pair's_order": {"agree": 5, "disagree": 1}, "mean_difference": 0.615, "mean_absolute_difference_as_percent_of_the_mean_size": 81.5, "mean_absolute_difference_in_changes_between_members_as_percent_of_their_mean_size": 67.1}, "CCSD(T) on a cluster against r²SCAN+rVV10": {"on_each_member's_sign": {"agree": 3, "disagree": 0}, "on_each_pair's_order": {"agree": 3, "disagree": 0}, "mean_difference": 0.237, "mean_absolute_difference_as_percent_of_the_mean_size": 30.1, "mean_absolute_difference_in_changes_between_members_as_percent_of_their_mean_size": 1.2}, "ωB97M-V on a cluster against r²SCAN+rVV10": {"on_each_member's_sign": {"agree": 2, "disagree": 0}, "on_each_pair's_order": {"agree": 1, "disagree": 0}, "mean_difference": 0.12, "mean_absolute_difference_as_percent_of_the_mean_size": 15.6, "mean_absolute_difference_in_changes_between_members_as_percent_of_their_mean_size": 100.0}}}, {"quantity": "the saddle's energy from the gas, in eV", "methods_and_checks": ["Plane-wave PAW DFT on slabs in the DFT code, with no zero-point terms. A learned potential proposed the structures, r²SCAN+rVV10 converged them, and any other method is a single point on those. This sort of step hasn't been checked against measurements. Where 17 of our saddles' energies from the gas were set against experiments, mostly for small molecules on silicon and metals, r²SCAN+rVV10 was off by 0.38 eV on average (70% of their mean size), and too low in 16. On the same structures the error was 0.30 eV (55%) in rev-vdW-DF2, 0.28 eV (51%) in RPBE. RPBE has no dispersion term, so can put a state that dispersion binds, as it does a large adsorbed molecule, far too high. The methods' agreement is therefore also counted without it. A value “on a cluster” is a hybrid's on the slab, corrected to the named method on a cluster that is cut from it, and so isn't independent of that hybrid's."], "members": [{"member": "(001)-2×1 with rebonded SB steps, at a surface Si atom that is rebonded to a step", "r²SCAN+rVV10": -0.11, "HSE06-D3(BJ)": -0.17, "rev-vdW-DF2": -0.01, "RPBE": 0.87, "ωB97M-V on a cluster": 0.1}, {"member": "(001)-2×1, at a surface Si atom", "r²SCAN+rVV10": 0.03, "CCSD(T) on a cluster": 0.25, "HSE06-D3(BJ)": -0.04, "rev-vdW-DF2": 0.11, "RPBE": 1.0, "ωB97M-V": 0.21}, {"member": "(110), at a surface Si atom", "r²SCAN+rVV10": 0.83, "CCSD(T) on a cluster": 1.05, "HSE06-D3(BJ)": 0.81, "rev-vdW-DF2": 0.86, "RPBE": 1.91, "ωB97M-V": 1.09}, {"member": "(111), at a surface Si atom", "r²SCAN+rVV10": 0.61, "CCSD(T) on a cluster": 0.79, "HSE06-D3(BJ)": 0.51, "rev-vdW-DF2": 0.68, "RPBE": 1.7, "ωB97M-V on a cluster": 0.77}], "agreement": {"margin": 0.03, "all methods but RPBE and ωB97M-V on a cluster and CCSD(T) on a cluster": {"on_each_member's_sign": {"agree": 2, "disagree": 1, "too_close_to_tell": 1}, "on_each_pair's_order": {"agree": 6, "disagree": 0}}, "all methods": {"on_each_member's_sign": {"agree": 2, "disagree": 2}, "on_each_pair's_order": {"agree": 6, "disagree": 0}}, "HSE06-D3(BJ) against r²SCAN+rVV10": {"on_each_member's_sign": {"agree": 3, "disagree": 0, "too_close_to_tell": 1}, "on_each_pair's_order": {"agree": 6, "disagree": 0}, "mean_difference": -0.0625, "mean_absolute_difference_as_percent_of_the_mean_size": 15.8, "mean_absolute_difference_in_changes_between_members_as_percent_of_their_mean_size": 7.4}, "rev-vdW-DF2 against r²SCAN+rVV10": {"on_each_member's_sign": {"agree": 2, "disagree": 0, "too_close_to_tell": 2}, "on_each_pair's_order": {"agree": 6, "disagree": 0}, "mean_difference": 0.07, "mean_absolute_difference_as_percent_of_the_mean_size": 17.7, "mean_absolute_difference_in_changes_between_members_as_percent_of_their_mean_size": 6.5}, "ωB97M-V against r²SCAN+rVV10": {"on_each_member's_sign": {"agree": 1, "disagree": 0, "too_close_to_tell": 1}, "on_each_pair's_order": {"agree": 1, "disagree": 0}, "mean_difference": 0.22, "mean_absolute_difference_as_percent_of_the_mean_size": 51.2, "mean_absolute_difference_in_changes_between_members_as_percent_of_their_mean_size": 10.0}, "RPBE against r²SCAN+rVV10": {"on_each_member's_sign": {"agree": 2, "disagree": 1, "too_close_to_tell": 1}, "on_each_pair's_order": {"agree": 6, "disagree": 0}, "mean_difference": 1.03, "mean_absolute_difference_as_percent_of_the_mean_size": 260.8, "mean_absolute_difference_in_changes_between_members_as_percent_of_their_mean_size": 13.5}, "CCSD(T) on a cluster against r²SCAN+rVV10": {"on_each_member's_sign": {"agree": 2, "disagree": 0, "too_close_to_tell": 1}, "on_each_pair's_order": {"agree": 3, "disagree": 0}, "mean_difference": 0.207, "mean_absolute_difference_as_percent_of_the_mean_size": 42.2, "mean_absolute_difference_in_changes_between_members_as_percent_of_their_mean_size": 5.0}, "ωB97M-V on a cluster against r²SCAN+rVV10": {"on_each_member's_sign": {"agree": 1, "disagree": 1}, "on_each_pair's_order": {"agree": 1, "disagree": 0}, "mean_difference": 0.185, "mean_absolute_difference_as_percent_of_the_mean_size": 51.4, "mean_absolute_difference_in_changes_between_members_as_percent_of_their_mean_size": 6.9}}}, {"quantity": "the adsorption energy, in eV", "methods_and_checks": ["Plane-wave PAW DFT on slabs in the DFT code, with no zero-point terms. A learned potential proposed the structures, r²SCAN+rVV10 converged them, and any other method is a single point on those. This sort of step hasn't been checked against measurements. Where 17 of our saddles' energies from the gas were set against experiments, mostly for small molecules on silicon and metals, r²SCAN+rVV10 was off by 0.38 eV on average (70% of their mean size), and too low in 16. On the same structures the error was 0.30 eV (55%) in rev-vdW-DF2, 0.28 eV (51%) in RPBE. RPBE has no dispersion term, so can put a state that dispersion binds, as it does a large adsorbed molecule, far too high. The methods' agreement is therefore also counted without it. A value “on a cluster” is a hybrid's on the slab, corrected to the named method on a cluster that is cut from it, and so isn't independent of that hybrid's."], "members": [{"member": "(001)-2×1 with rebonded SB steps, at a surface Si atom that is rebonded to a step", "r²SCAN+rVV10": -0.76, "HSE06-D3(BJ)": -0.9, "rev-vdW-DF2": -0.61, "RPBE": 0.38, "ωB97M-V on a cluster": -0.56}, {"member": "(001)-2×1, at a surface Si atom", "r²SCAN+rVV10": -0.28, "CCSD(T) on a cluster": -0.29, "HSE06-D3(BJ)": -0.37, "rev-vdW-DF2": -0.26, "RPBE": 0.15, "ωB97M-V": -0.31}, {"member": "(110), at a surface Si atom", "r²SCAN+rVV10": -0.34, "CCSD(T) on a cluster": -0.36, "HSE06-D3(BJ)": -0.43, "rev-vdW-DF2": -0.33, "RPBE": 0.16, "ωB97M-V": -0.38}, {"member": "(111), at a surface Si atom", "r²SCAN+rVV10": -0.28, "CCSD(T) on a cluster": -0.33, "HSE06-D3(BJ)": -0.35, "rev-vdW-DF2": -0.26, "RPBE": 0.15, "ωB97M-V on a cluster": -0.34}], "agreement": {"margin": 0.03, "all methods but RPBE and ωB97M-V on a cluster and CCSD(T) on a cluster": {"on_each_member's_sign": {"agree": 4, "disagree": 0}, "on_each_pair's_order": {"agree": 5, "disagree": 0, "too_close_to_tell": 1}}, "all methods": {"on_each_member's_sign": {"agree": 0, "disagree": 4}, "on_each_pair's_order": {"agree": 0, "disagree": 3, "too_close_to_tell": 3}}, "HSE06-D3(BJ) against r²SCAN+rVV10": {"on_each_member's_sign": {"agree": 4, "disagree": 0}, "on_each_pair's_order": {"agree": 5, "disagree": 0, "too_close_to_tell": 1}, "mean_difference": -0.0975, "mean_absolute_difference_as_percent_of_the_mean_size": 23.5, "mean_absolute_difference_in_changes_between_members_as_percent_of_their_mean_size": 14.0}, "rev-vdW-DF2 against r²SCAN+rVV10": {"on_each_member's_sign": {"agree": 4, "disagree": 0}, "on_each_pair's_order": {"agree": 5, "disagree": 0, "too_close_to_tell": 1}, "mean_difference": 0.05, "mean_absolute_difference_as_percent_of_the_mean_size": 12.0, "mean_absolute_difference_in_changes_between_members_as_percent_of_their_mean_size": 28.0}, "ωB97M-V against r²SCAN+rVV10": {"on_each_member's_sign": {"agree": 2, "disagree": 0}, "on_each_pair's_order": {"agree": 1, "disagree": 0}, "mean_difference": -0.035, "mean_absolute_difference_as_percent_of_the_mean_size": 11.3, "mean_absolute_difference_in_changes_between_members_as_percent_of_their_mean_size": 16.7}, "RPBE against r²SCAN+rVV10": {"on_each_member's_sign": {"agree": 0, "disagree": 4}, "on_each_pair's_order": {"agree": 0, "disagree": 3, "too_close_to_tell": 3}, "mean_difference": 0.625, "mean_absolute_difference_as_percent_of_the_mean_size": 150.6, "mean_absolute_difference_in_changes_between_members_as_percent_of_their_mean_size": 146.7}, "CCSD(T) on a cluster against r²SCAN+rVV10": {"on_each_member's_sign": {"agree": 3, "disagree": 0}, "on_each_pair's_order": {"agree": 1, "disagree": 0, "too_close_to_tell": 2}, "mean_difference": -0.0267, "mean_absolute_difference_as_percent_of_the_mean_size": 8.9, "mean_absolute_difference_in_changes_between_members_as_percent_of_their_mean_size": 66.7}, "ωB97M-V on a cluster against r²SCAN+rVV10": {"on_each_member's_sign": {"agree": 2, "disagree": 0}, "on_each_pair's_order": {"agree": 1, "disagree": 0}, "mean_difference": 0.07, "mean_absolute_difference_as_percent_of_the_mean_size": 25.0, "mean_absolute_difference_in_changes_between_members_as_percent_of_their_mean_size": 54.2}}}, {"quantity": "the reaction energy, in eV", "methods_and_checks": ["Plane-wave PAW DFT on slabs in the DFT code, with no zero-point terms. A learned potential proposed the structures, r²SCAN+rVV10 converged them, and any other method is a single point on those. This sort of step hasn't been checked against measurements. Where 17 of our saddles' energies from the gas were set against experiments, mostly for small molecules on silicon and metals, r²SCAN+rVV10 was off by 0.38 eV on average (70% of their mean size), and too low in 16. On the same structures the error was 0.30 eV (55%) in rev-vdW-DF2, 0.28 eV (51%) in RPBE. RPBE has no dispersion term, so can put a state that dispersion binds, as it does a large adsorbed molecule, far too high. The methods' agreement is therefore also counted without it. A value “on a cluster” is a hybrid's on the slab, corrected to the named method on a cluster that is cut from it, and so isn't independent of that hybrid's."], "members": [{"member": "(001)-2×1 with rebonded SB steps, at a surface Si atom that is rebonded to a step", "r²SCAN+rVV10": -2.06, "HSE06-D3(BJ)": -2.15, "rev-vdW-DF2": -1.71, "RPBE": -0.79, "ωB97M-V on a cluster": -1.87}, {"member": "(001)-2×1, at a surface Si atom", "r²SCAN+rVV10": -1.67, "CCSD(T) on a cluster": -1.63, "HSE06-D3(BJ)": -1.75, "rev-vdW-DF2": -1.31, "RPBE": -0.27, "ωB97M-V": -1.5}, {"member": "(110), at a surface Si atom", "r²SCAN+rVV10": -0.96, "CCSD(T) on a cluster": -0.92, "HSE06-D3(BJ)": -0.93, "rev-vdW-DF2": -0.77, "RPBE": 0.19, "ωB97M-V": -0.77}, {"member": "(111), at a surface Si atom", "r²SCAN+rVV10": -0.92, "CCSD(T) on a cluster": -0.83, "HSE06-D3(BJ)": -0.99, "rev-vdW-DF2": -0.62, "RPBE": 0.35, "ωB97M-V on a cluster": -0.67}], "agreement": {"margin": 0.03, "all methods but RPBE and ωB97M-V on a cluster and CCSD(T) on a cluster": {"on_each_member's_sign": {"agree": 4, "disagree": 0}, "on_each_pair's_order": {"agree": 5, "disagree": 1}}, "all methods": {"on_each_member's_sign": {"agree": 2, "disagree": 2}, "on_each_pair's_order": {"agree": 5, "disagree": 1}}, "HSE06-D3(BJ) against r²SCAN+rVV10": {"on_each_member's_sign": {"agree": 4, "disagree": 0}, "on_each_pair's_order": {"agree": 5, "disagree": 1}, "mean_difference": -0.0525, "mean_absolute_difference_as_percent_of_the_mean_size": 4.8, "mean_absolute_difference_in_changes_between_members_as_percent_of_their_mean_size": 9.0}, "rev-vdW-DF2 against r²SCAN+rVV10": {"on_each_member's_sign": {"agree": 4, "disagree": 0}, "on_each_pair's_order": {"agree": 6, "disagree": 0}, "mean_difference": 0.3, "mean_absolute_difference_as_percent_of_the_mean_size": 21.4, "mean_absolute_difference_in_changes_between_members_as_percent_of_their_mean_size": 13.6}, "ωB97M-V against r²SCAN+rVV10": {"on_each_member's_sign": {"agree": 2, "disagree": 0}, "on_each_pair's_order": {"agree": 1, "disagree": 0}, "mean_difference": 0.18, "mean_absolute_difference_as_percent_of_the_mean_size": 13.7, "mean_absolute_difference_in_changes_between_members_as_percent_of_their_mean_size": 2.8}, "RPBE against r²SCAN+rVV10": {"on_each_member's_sign": {"agree": 2, "disagree": 2}, "on_each_pair's_order": {"agree": 6, "disagree": 0}, "mean_difference": 1.27, "mean_absolute_difference_as_percent_of_the_mean_size": 90.7, "mean_absolute_difference_in_changes_between_members_as_percent_of_their_mean_size": 18.2}, "CCSD(T) on a cluster against r²SCAN+rVV10": {"on_each_member's_sign": {"agree": 3, "disagree": 0}, "on_each_pair's_order": {"agree": 3, "disagree": 0}, "mean_difference": 0.0567, "mean_absolute_difference_as_percent_of_the_mean_size": 4.8, "mean_absolute_difference_in_changes_between_members_as_percent_of_their_mean_size": 6.7}, "ωB97M-V on a cluster against r²SCAN+rVV10": {"on_each_member's_sign": {"agree": 2, "disagree": 0}, "on_each_pair's_order": {"agree": 1, "disagree": 0}, "mean_difference": 0.22, "mean_absolute_difference_as_percent_of_the_mean_size": 14.8, "mean_absolute_difference_in_changes_between_members_as_percent_of_their_mean_size": 5.3}}}]}